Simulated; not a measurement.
{"formula": "LuNbO4", "space_group": "C2/c", "property": "point defect", "of": {"defect": "Nb vacancy"}, "method": {"name": "r²SCAN supercell at one k-point, searched from several starting structures in PBEsol, corrected for its size, and set against HSE06's band edges", "program": "VASP 6.6.1, with our DFT code for the band edges and the permittivity, and pydefect 0.10.1 for the correction", "known_error": "This sort of defect wasn't checked systematically, but donors' levels deeper than 0.1 eV were 0.4 eV from measured ones on average, and anion vacancies' 0.6 eV; formation energies were 0.5 eV off for Schottky and Frenkel pairs, nearly all in halides, and a like calculation of neutral oxygen vacancies was 0.8 eV off."}, "notes": ["Charges from +3 to −5 were calculated, in a supercell of 60 atoms whose images lie 9.7 Å apart. There, at one mean-value k-point, away from Γ, VASP relaxed 72 defect structures with PBEsol, and then, with r²SCAN, the best at each charge that the defect held. A relaxation stops, often at its first step in the second functional, once it is predicted to gain under 4 meV more in the first or 8 meV in the second, and that gain is counted. One that runs out of steps may have up to 50 meV left. The size correction (after Kumagai and Oba) uses a static permittivity of 14 to 30 by axis.", "Each charge's spin was chosen at a k-point that splits degenerate levels, and in PBEsol unless another came close there, so a higher one may be the true one. Only the nearest neighbours are listed, so longer bonds may be left out.", "The remaining notes are on the crystal's structure and ground state.", "In a wide-gap oxide of Ti, V, Nb, Ta, Mo or W, the gap in r²SCAN is typically 0 to 15% below the measured edge of absorption, by our tests."], "caution": "Some of these results are doubtful; see the notes after them.", "structure": {"cell": {"a": 7.014, "b": 10.833, "c": 5.054, "beta": 132.17}, "sites": [["Lu", "4e", 0, 0.1282, 0.25], ["Nb", "4e", 0, 0.6097, 0.25], ["O", "8f", 0.1651, 0.2881, 0.6631], ["O", "8f", 0.2499, 0.0324, 0.793]], "relaxed_in": "r²SCAN", "starting_structure": "a calculated one from the Materials Project"}, "values": {"stable_charges": null, "transition_levels": null}, "ground_state": {"method": "r²SCAN", "program": "our DFT code", "energy_above_hull_meV_per_atom": 0, "magnetic_order": "none"}, "notes_on_the_results": {"notes": ["The band edges are HSE06's, by our DFT code, 5.2 eV apart. Aligned by the mean electrostatic potential, HSE06's valence-band top lies 0.73 eV below r²SCAN's, and its conduction-band bottom 0.45 eV above r²SCAN's, whose gap is 4.04 eV with the supercell's settings. Unless it is said below, a deep level stays put while those edges move, so its depth changes by that edge's shift.", "The defect's levels aren't settled, since at a charge of 0 a run didn't finish or didn't settle.", "The study goes on without counting those runs of the defect, so none of the numbers below is settled. That leaves no calculated state at a charge of 0, though one there may be stable. It may lie far lower, so any formation energy below may be far too high, and any charge beyond those that were calculated is a guess. As the Fermi level rises through the gap, the defect's charge goes from +2 to +1, then −1, then −2, then −5. (+2/+1) lies 1.21 eV above the valence-band top and 4.02 eV below the conduction-band bottom. (+1/−1) isn't settled: at a charge of 0, a state that holds its hole may be missing. Whatever that state's energy, the charges +1 and −1 cross 2.01 eV above the valence-band top and 3.22 eV below the conduction-band bottom, so the acceptor level is at least that deep. The charge of +1 may not be stable at all, since the state at a charge of 0 may lie lower. (−1/−2) lies 2.28 eV above the valence-band top and 2.95 eV below the conduction-band bottom. (−2/−5) lies 2.62 eV above the valence-band top and 2.60 eV below the conduction-band bottom. It takes more than one electron at once (negative U), and there the charge −3 lies 0.17 eV higher and −4 lies 0.42 eV higher.", "At a charge of −5, its 4 nearest O (at first 1.86 to 1.92 Å away) move about 0.3 Å outwards. At a charge of −2, with one unpaired electron and 91% of the atoms' spin on two O, one O atom nearby moves 1.1 Å, and then has 1 O at 1.34 Å, while 2 other O atoms move 0.6 Å. At a charge of −1, one O atom nearby moves 2.1 Å, into the empty site, and then has 2 O at 1.46 Å. At a charge of +1, with two unpaired electrons and 91% of the atoms' spin on four O, one O atom nearby moves 1.1 Å, and then has 1 O at 1.33 Å, while 3 other O atoms move 0.7 to 1.1 Å, and 4 atoms have between them formed 2 O–O bonds of 1.33 Å. At a charge of +2, with one unpaired electron and 91% of the atoms' spin on four O, one O atom nearby moves 1.5 Å towards the site, and then has 1 O at 1.24 Å, while one other O atom moves 1.2 Å, and 4 atoms have between them formed 2 O–O bonds of 1.24 to 1.33 Å.", "Formation energy, not settled: 4.37 eV with the Fermi level in mid-gap (2.09 eV at the valence-band top and −8.67 eV at the conduction-band bottom), under the conditions of growth that favour the defect most, with a chemical potential, counted from the element at 0 K, of −8.15 eV for Nb, in equilibrium with O₂ gas at 1000 K and 1 bar and solid Lu₂O₃ from the Materials Project. Under the conditions that favour it least, it costs 8.03 eV more. Where the energy is below zero, the defect would form until it had moved the Fermi level.", "At a charge of −3 the defect can capture a hole from the valence-band top, which frees 2.79 eV. Its luminescence isn't settled, since its levels aren't, so these numbers are only for information. The atoms then move, by 3.1 amu^½ Å in mass-weighted distance, and give 1.24 eV to phonons, so the emission peaks at 1.55 eV. Of that relaxation, 0.33 eV is the correction for the cell's size, mostly for the ions' polarisation beyond it. The motion and its forces are only those within the cell. By the forces that set off that motion, the phonons' mean energy is 63 meV, and so the Huang–Rhys factor is 20. That makes the band 0.66 eV wide at half its height in the cold, and 0.72 eV at 300 K. The two states' parabolas cross 0.49 eV up, which is the classical barrier to capture without light. Any error in HSE06's gap passes into these energies. This capture is at the level (−2/−3), 2.79 eV above the valence-band top and 2.43 eV below the conduction-band bottom. That isn't among the levels above, since the state at a charge of −3 misses being stable by 0.17 eV where it comes nearest. In that state, one O atom nearby moves 1.2 Å, and then has 1 O at 1.48 Å, while 2 other O atoms move 0.6 Å.", "At a charge of −3 or above, the vacancy's holes can bond the anions around it in many ways. So further starting structures brought those anions together, or moved one towards the empty site. The most promising new structures, if any, were also relaxed in r²SCAN, and count where it finds them clearly lower. A still lower one isn't ruled out. The spin isn't settled, since with three unpaired electrons the charge of +2 lies only about 0.01 eV higher than with one. At a charge of −5 the correction for the cell's size is 3.0 eV. It takes the charge as a point, and hasn't been tested here at so high a charge, so what rests on that state is less sure than usual.", "These further numbers aren't settled. With a calculated band mass of 1.8 free-electron masses, a hydrogen-like model would bind the hole at a charge of 0 by roughly 0.066 eV."]}, "run_times": {"this_property": ["Our DFT code, r²SCAN single point (12 atoms, 75 k-points): 7 s on 4 vCPUs (AMD EPYC).", "Our DFT code, HSE06 single point with band energies (12 atoms, 45 k-points, bands at 6 k-points): 54 s on 16 vCPUs (AMD EPYC).", "Our DFT code, r²SCAN single point with band energies (12 atoms, 128 k-points, bands at 4 k-points): 8 s on 4 vCPUs (AMD EPYC).", "Our DFT code, r²SCAN DFPT Γ-point phonons, permittivity and Born charges with their ground state (12 atoms, 75 k-points, further k-points of its own for the field's response): 22 s on 16 vCPUs (AMD EPYC).", "pydefect, finite-size charge corrections, 83 runs: 2 to 4 s each on 4 vCPUs, summing to 3.3 min.", "Its runs, timed or not, include those on the perfect crystal, and any on an element, but not those behind its hull of competing phases."]}}